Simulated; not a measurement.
{"fragment": "SiH3SiHSiH3", "formula": "Si3H7", "covered_by": "PF3*, 5 in the cell, or 4.3 a nm²", "face": "CoSi(100)", "about": "Part of a network of reactions for the thermal atomic layer deposition of CoSi on itself. The slab was cut from the crystal at rev-vdW-DF2's lattice (a = 4.419 Å), and is 7.5 Å thick, with its lowest 50% of atoms held and Co and Si outermost. In rev-vdW-DF2 it had the lowest surface energy, by only 1 to 3%, of 29 endings of 6 low-index faces that aren't polar, each in its smallest cell, at chemical potentials midway between those of the film's equilibria with its two neighbouring solids. In rev-vdW-DF2's tests of this slab with Cl, CO and an adatom, a finer k-mesh than the energies' moved an energy of adsorption by up to 0.008 eV (0.5%), a wider cell (where the site was the same) by 0.005 eV (0.3%), and more held layers by 0.01 eV (0.7%), where the percentages are of those energies' mean size. The clean slab has no moment in rev-vdW-DF2, but r²SCAN+rVV10 has a magnetic state that is 20 meV an atom lower, which isn't used.", "method": "Plane-wave PAW DFT in our DFT code. rev-vdW-DF2 made the structures and vibrations, from starts that learned potentials proposed, and r²SCAN+rVV10, optB88-vdW and RPBE are single points on those structures. optB88-vdW is close kin to rev-vdW-DF2, so their agreement shows little. RPBE has no dispersion, so it binds large fragments too weakly, to the slab and to each other. A star marks what is adsorbed. Energies are electronic, with no zero-point energy unless they say so. PET-MAD ran with D3 dispersion. The slab is Co48Si48, with its lowest 48 atoms held, in a cell of 1.17 nm² by 25 Å, with a dipole correction. Its k-mesh is 2×2 shifted for structures and 3×3 for energies, which are extrapolated from a Gaussian smearing of 0.2 eV. Each energy had a search for lower electronic states. rev-vdW-DF2's also tested for a magnet, and the other methods have spin only where it found one. In a bond or a structure the slab's atoms are marked (s) and the layer's (l), and z is from the slab's highest atom under the layer alone. Atoms count as bonded within 1.22 times the sum of their covalent radii plus 0.1 Å, and hollows of different stacking aren't told apart. Wavenumbers are with the slab held still, so by the reduced mass the stretch of a bond to one of its atoms is too low, by up to about half where that atom is much the lighter. The layer is held still too, so the stretch of a heavy atom's bond to one of its light atoms can be several times too low. The layer's copies are spectators, and whatever the equation names is added to them. Every structure has that same count, which stay whole on the slab but are arranged anew, and its energy is taken against the layer alone, as its own search arranged it, which needn't be the lowest way. What is added can squeeze the spectators into the rest of a small cell, which can cost more than on a wide face at this coverage. Only a metal atom that is added, bare or in a complex, may bond to spectators, and not if one of its ligands is their like. Any other bond to one counts as another species, and so as another step. Whether such a layer would form, or last at a process's temperature, isn't tested here.", "the_layer_alone_in_rev-vdW-DF2": {"copies_by_their_bonds": {"P to 1 Co": 5}}, "known_errors": ["Against 9 binding energies of H, O and small molecules on Ru, Rh and Ir, derived from measurements, the mean absolute error was 0.33 eV (29% of the mean size) in rev-vdW-DF2, 0.49 (43%) in r²SCAN+rVV10, 0.33 (29%) in optB88-vdW and 0.29 (25%) in RPBE. In rev-vdW-DF2, all of them were too strong. RPBE's error is mostly that of NH₃ and two alkanes, which it binds too weakly or not at all. In rev-vdW-DF2, 7 differences between them of over 0.2 eV (0.61 on average) were 25% off, and 100% had the right sign. So rev-vdW-DF2 missed our pass mark (0.2 eV and 25%, with differences under 50% off and 85% right in sign). Trends between faces are barely tested. No measured case had a halogen, a precursor or a large ligand, or was on Mo or a compound.", "That check is of clean faces. Among spectators only two values were checked, water's binding among O on Ru and CO's barrier to burning among O on Rh (with 0.44 of a layer, against the measured 0.5), and the mean absolute error was 0.18 eV (20% of the mean size) in rev-vdW-DF2, 0.33 (37%) in r²SCAN+rVV10, 0.18 (21%) in optB88-vdW and 0.27 (30%) in RPBE. These are too few for a pass.", "A lower arrangement may exist. A fragment that is no step's reactant has seldom had such a start.", "Of 161 random states and tops on covered faces, a search twice as long from another seed found one lower by over 0.1 eV for 29 (18%), by 1.12 eV at most, and only a higher one for 25. It found one for 1 of the 2 that had none.", "In 14 random cases with no spin in the narrower cells, VASP's r²SCAN+rVV10 gave the saddles' heights over their two ends within 0.008 eV of this program's on average (1.0% of their mean size), and 0.04 eV at worst."], "search": "The learned potential PET-MAD relaxed 68 starts, and then 32 changes to the lowest. Some were set aside, as a spectator rose out of contact with the slab (34 starts); a spectator broke up (9 starts); it bonded to a spectator (1 start). Another learned potential relaxed the lowest again. DFT relaxed 5 of the proposed structures.", "reaction": "3 SiH4(g) → SiH3SiHSiH3* + 2.5 H2(g)", "its_energy_eV": {"clean": {"rev-vdW-DF2": -3.5, "r²SCAN+rVV10": -3.95, "optB88-vdW": -3.07, "RPBE": -2.16}}, "in_rev-vdW-DF2": {"bonded": "Si to 1 Co and 1 Si; H to 1 Si (×2); Si to 2 Co and 2 Si", "bonded_on_the_clean_face": "Si to 1 Co and 1 Si; H to 1 Co (×3); Si to 2 Co and 3 Si; Si to 1 Co", "bonds_to_the_slab_Å": {"Si1–Co(s)": [2.2], "Si1–Si(s)": [2.54], "H2–Si(s)": [1.68], "Si5–Co(s)": [2.27, 2.28], "Si5–Si(s)": [2.56, 2.84], "H6–Si(s)": [1.67]}, "own_bonds_Å": {"Si1–H2": 1.65, "Si1–H3": 1.49, "Si1–H4": 1.49, "Si1–Si5": 2.91, "Si5–H6": 1.75, "Si5–Si7": 2.4, "Si7–H8": 1.48, "Si7–H9": 1.49, "Si7–H10": 1.48}, "bader_charge_e": 0.08, "bader_charges_e": {"Si1": 1.9, "Si5": 0.43, "Si7": 2.16}, "work_function_eV": {"the_layer_alone": 5.52, "with_it": 5.12}, "wavenumbers_cm-1": "126 139 152 166 182 234 251 321 376 437 488 506 519 580 638 646 820 831 901 925 957 983 1292 1304 1475 2155 2168 2180 2201 2223", "to_the_nearest_spectators_Å": ["Si7–F(l) 2.71", "H6–P(l) 2.80", "Si1–F(l) 3.06"]}, "run_times": ["a search for a fragment's layers with the learned potential PET-MAD (132 atoms): 3,594 s on 16 vCPUs (AMD EPYC).", "anneals by molecular dynamics, and relaxations with a learned potential, and not DFT (116 atoms): 90 s on one shared H100.", "relaxations with a learned potential, and not DFT, 2 runs (116 to 126 atoms): 1 to 2 s each on one shared H100.", "rev-vdW-DF2 relaxation of a slab in our DFT code, 10 runs (116 to 126 atoms): 132 to 529 s each on 16 vCPUs (AMD EPYC, Intel Xeon).", "rev-vdW-DF2 single point on a slab in our DFT code, with a search for lower electronic states, 3 runs (116 to 126 atoms): 25 to 815 s each on 16 vCPUs (AMD EPYC).", "a search for a fragment's poses with the learned potential PET-MAD (106 atoms): 774 s on 16 vCPUs (AMD EPYC).", "a search for a fragment's poses among spectators with the learned potential PET-MAD (126 atoms): 1,148 s on 16 vCPUs (Intel Xeon).", "r²SCAN+rVV10 single point on a slab in our DFT code, with a search for lower electronic states, 2 runs (116 to 126 atoms): 342 to 391 s each on 16 vCPUs (Intel Xeon).", "optB88-vdW single point on a slab in our DFT code, with a search for lower electronic states, 2 runs (116 to 126 atoms): 80 to 99 s each on 16 vCPUs (AMD EPYC).", "RPBE single point on a slab in our DFT code, with a search for lower electronic states, 2 runs (116 to 126 atoms): 47 s each on 16 vCPUs (AMD EPYC).", "rev-vdW-DF2 force constants of an adsorbate by finite differences in our DFT code, 2 runs (126 atoms): 741 to 1,281 s each on 16 vCPUs (AMD EPYC, Intel Xeon)."]}